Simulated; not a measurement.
{"formula": "Mn2As2O7", "space_group": "C2/m", "property": "Raman spectrum", "method": {"name": "harmonic modes at Γ, from force constants by displacements in r²SCAN+U, and Raman tensors by perturbation theory in PBEsol, with Placzek's formula for a powder's areas at 532 nm and 300 K, off resonance", "program": "The DFT code, with our own scripts for the modes, their symmetries and their areas", "known_error": "In our tests on 11 magnets with a gap, ten of them with a U, half of 62 measured Raman lines were met within 1.2%, and nine in ten within 3.8%; none of those crystals had an imaginary mode at Γ."}, "notes": ["Strongest means of largest area. Widths aren't calculated, and a narrow line may stand taller.", "At third order the DFT code takes a magnet only in a GGA without a U, whose gap is usually far too narrow, and the response may then be several times too large. So the lines' areas, the permittivity and any longitudinal frequency are unsettled, and nothing that rests on them counts as a value.", "Only a few kinds of bond are examined in naming a mode's motion, so it may also stretch others.", "Scattering by magnons is left out.", "Wavevectors q are in the reciprocal axes of the conventional cell.", "The remaining notes are on the crystal's structure and ground state.", "In our tests on oxides of divalent Mn or Ni, the gap in r²SCAN with a U was mostly too narrow, by up to 1.8 eV.", "r²SCAN+U can choose the wrong magnetic order, or give one to a crystal that really has none."], "caution": "Some of these results are doubtful; see the notes after them.", "values": {"lines_allowed_by_symmetry": 15, "strongest_line_cm-1": null, "strongest_line_percent_of_area": null, "strongest_line_efficiency_1e-9_per_cm_per_sr": null, "total_efficiency_1e-9_per_cm_per_sr": null, "lines": [{"frequency_cm-1": 128, "symmetry": "Bg", "area_percent_of_strongest": null, "kinetic_energy_and_motion": "Mn 56%, As 24%, O 21%"}, {"frequency_cm-1": 136, "symmetry": "Bg", "area_percent_of_strongest": null, "kinetic_energy_and_motion": "Mn 58%, O 23%, As 19%"}, {"frequency_cm-1": 157, "symmetry": "Ag", "area_percent_of_strongest": null, "kinetic_energy_and_motion": "Mn 49%, As 31%, O 20%"}, {"frequency_cm-1": 176, "symmetry": "Bg", "area_percent_of_strongest": null, "kinetic_energy_and_motion": "Mn 54%, O 45%"}, {"frequency_cm-1": 248, "symmetry": "Ag", "area_percent_of_strongest": null, "kinetic_energy_and_motion": "Mn 40%, O 36%, As 24%"}, {"frequency_cm-1": 292, "symmetry": "Bg", "area_percent_of_strongest": null, "kinetic_energy_and_motion": "O 61%, As 20%, Mn 19%; stretches Mn–O"}, {"frequency_cm-1": 307, "symmetry": "Ag", "area_percent_of_strongest": null, "kinetic_energy_and_motion": "As 51%, O 42%"}, {"frequency_cm-1": 321, "symmetry": "Ag", "area_percent_of_strongest": null, "kinetic_energy_and_motion": "O 90%; bends As₂O₇ groups"}, {"frequency_cm-1": 346, "symmetry": "Bg", "area_percent_of_strongest": null, "kinetic_energy_and_motion": "O 83%; bends As₂O₇ groups"}, {"frequency_cm-1": 360, "symmetry": "Ag", "area_percent_of_strongest": null, "kinetic_energy_and_motion": "O 72%, As 24%; bends As₂O₇ groups"}, {"frequency_cm-1": 413, "symmetry": "Bg", "area_percent_of_strongest": null, "kinetic_energy_and_motion": "O 86%; bends As₂O₇ groups"}, {"frequency_cm-1": 472, "symmetry": "Ag", "area_percent_of_strongest": null, "kinetic_energy_and_motion": "O 62%, As 37%; bends As₂O₇ groups"}, {"frequency_cm-1": 845, "symmetry": "Ag", "area_percent_of_strongest": null, "kinetic_energy_and_motion": "O 94%; stretches As–O symmetrically"}, {"frequency_cm-1": 854, "symmetry": "Ag", "area_percent_of_strongest": null, "kinetic_energy_and_motion": "O 84%, As 16%; stretches As–O antisymmetrically"}, {"frequency_cm-1": 858, "symmetry": "Bg", "area_percent_of_strongest": null, "kinetic_energy_and_motion": "O 80%, As 20%; stretches As–O antisymmetrically"}], "optical_modes_by_where_symmetry_allows_them": {"Raman": "8Ag + 7Bg", "infrared": "6Au + 9Bu"}, "mean_electronic_permittivity_in_PBEsol": null}, "structure": {"cell": {"a": 6.78, "b": 8.774, "c": 4.822, "beta": 102.72}, "sites": [["Mn", "4g", 0, 0.3069, 0], ["As", "4i", 0.2308, 0, 0.4055], ["O", "2c", 0, 0, 0.5], ["O", "4i", 0.3949, 0, 0.7213], ["O", "8j", 0.2346, 0.1592, 0.2149]], "relaxed_in": "r²SCAN+U (U = 1.7 eV on Mn)", "starting_structure": "a measured one from the Crystallography Open Database"}, "ground_state": {"method": "r²SCAN+U", "program": "dft", "energy_above_hull_meV_per_atom": 0, "magnetic_order": "antiferromagnetic"}, "notes_on_the_results": {"notes": ["By the unsettled areas, the line of largest area, at 845 cm⁻¹ and of symmetry Ag, has an efficiency of 4399 × 10⁻⁹ per cm and steradian, and 59% of the area of all the lines. Together, they have 7440 × 10⁻⁹ per cm and steradian.", "In the vibration at 845 cm⁻¹, with the largest move of an atom taken as 0.1 Å, the first-order changes of length include −0.01 to +0.11 Å for As–O (1.68 to 1.72 Å long, and changing most at 1.68) and −0.06 to −0.03 Å for Mn–O (2.13 to 2.28 Å long, and changing most at 2.18).", "For the three strongest lines by the unsettled areas, the sites with at least 15% of the kinetic energy are: O2 (60%) and O3 (34%) in the Ag line at 845 cm⁻¹; As (51%) and O3 (27%) in the Ag line at 307 cm⁻¹; O3 (39%), As (37%) and O2 (24%) in the Ag line at 472 cm⁻¹. An element's sites are numbered in the structure's order.", "With a least direct gap of only 1.00 eV in PBEsol, the Raman strengths are rough, and in our test a gap of 1.2 eV gave ZnO the wrong strongest line. They grow fast as a gap narrows, so any error in the gap shows in them, and a laser of 2.33 eV that is near the real gap, or above it, gives other strengths, by resonance.", "An imaginary frequency means that in r²SCAN+U the crystal would distort along that vibration. Moving the atoms along the vibration at 64i cm⁻¹ would lower the space group to C2.", "An imaginary mode, Au at 64i cm⁻¹, isn't Raman-active, and so isn't among the lines.", "Its harmonic spectrum, by frozen waves, has a mode of 66i cm⁻¹ at q = (1/2, 1/2, 1/2), so the crystal may distort at 0 K, and all of this is for the undistorted structure.", "The remaining notes are on the crystal's structure and ground state.", "In rougher runs, whose k-points may differ, another magnetic order lies only 1.4 meV per Mn above the one that is given, and has a gap in r²SCAN+U that is about 0.3 eV narrower."]}, "run_times": {"this_property": ["r²SCAN+U finite-difference Γ-point phonons with their ground state (22 atoms, 63 k-points, spin-polarised): 16 min on 16 vCPUs (AMD EPYC).", "PBEsol single point (22 atoms, 45 k-points, spin-polarised): 33 s on 4 vCPUs (Intel Xeon).", "PBEsol single point (22 atoms, 147 k-points, spin-polarised): 7 s on 16 vCPUs (AMD EPYC).", "PBEsol DFPT Raman tensors and χ⁽²⁾ with their ground state (22 atoms, 48 k-points, 144-point k-mesh for the field's response in a reduced basis, spin-polarised): 56 min on 16 vCPUs (Intel Xeon).", "PBEsol single point with band energies, 2 runs (22 atoms, 147 k-points, spin-polarised): 8 s (bands at 5 k-points) and 43 s (bands at 133 k-points) on 16 vCPUs.", "Together these used 19 vCPU-hours."]}}